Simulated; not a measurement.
{"formula": "CrSi4O10", "space_group": "P-1", "property": "band gap", "method": {"name": "HSE06, without phonons or spin–orbit coupling", "program": "dft", "known_error": "In our tests on 44 magnetic insulators of 3d metals, HSE06 missed the measured gap, mostly an edge of absorption, by 0.7 eV on average, and was usually too wide."}, "notes": ["The least direct gap is taken within one spin.", "Excitations within a partly filled d shell can absorb light far below this gap.", "Coordinates of k are in the reciprocal axes of the conventional cell.", "The remaining notes are on the crystal's structure and ground state.", "r²SCAN+U can choose the wrong magnetic order, or give one to a crystal that really has none."], "caution": "The crystal's structure or ground state is in some doubt; see the notes after the results.", "structure": {"cell": {"a": 7.128, "b": 8.086, "c": 9.506, "alpha": 109, "beta": 102.5, "gamma": 108.19}, "sites": [["Cr", "2i", 0.2195, 0.1769, 0.0865], ["Si", "2i", 0.0985, 0.8991, 0.2625], ["Si", "2i", 0.2709, 0.6011, 0.2513], ["Si", "2i", 0.3318, 0.1194, 0.7721], ["Si", "2i", 0.4737, 0.7994, 0.611], ["O", "2i", 0.0684, 0.9657, 0.1141], ["O", "2i", 0.1039, 0.1105, 0.6863], ["O", "2i", 0.106, 0.6918, 0.2054], ["O", "2i", 0.1519, 0.3742, 0.1317], ["O", "2i", 0.3189, 0.055, 0.4036], ["O", "2i", 0.3236, 0.6352, 0.4352], ["O", "2i", 0.3456, 0.9207, 0.6803], ["O", "2i", 0.3591, 0.1517, 0.9559], ["O", "2i", 0.4451, 0.287, 0.2709], ["O", "2i", 0.4843, 0.6996, 0.2217]], "relaxed_in": "r²SCAN+U (U = 1 eV on Cr)", "starting_structure": "a calculated one from the Alexandria database"}, "values": {"band_gap_eV": 3.72, "gap_type": "indirect, but nearly direct", "valence_top_at": "zone-boundary point k = (0, 0, 0.5)", "conduction_bottom_at": "zone-boundary point k = (0, 0.5, 0)", "least_direct_gap_eV": 3.75, "least_direct_gap_at": "zone-boundary point k = (0, 0, 0.5)", "sizes_of_the_largest_moments_within_atomic_spheres_μB": {"Cr": 1.57}}, "ground_state": {"method": "r²SCAN+U", "program": "dft", "energy_above_hull_meV_per_atom": 95, "band_gap_eV": 2.05, "magnetic_order": "ferromagnetic", "kind_of_order_is_decided_in_this_method": false}, "notes_on_the_results": {"notes": ["Both edges belong to the majority spin.", "The remaining notes are on the crystal's structure and ground state.", "The magnetic order is undecided, since the lowest states are too close to rank with confidence."]}, "run_times": {"this_property": ["HSE06 single point with band energies (30 atoms, 18 k-points, bands at 6 k-points, spin-polarised): 77 s on 16 vCPUs (AMD EPYC)."]}}